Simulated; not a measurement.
{"fragment": "CH2NC(CH2)N", "formula": "C3H4N2", "face": "NiSi₂(111)", "about": "Part of a network of reactions for the thermal atomic layer deposition of NiSi2 on itself. The slab was cut from the crystal at rev-vdW-DF2's lattice (a = 5.437 Å), and is 10.9 Å thick, with its lowest 50% of atoms held and Si outermost. In rev-vdW-DF2 it had the lowest surface energy of 18 endings of 9 low-index faces that aren't polar, each in its smallest cell, at chemical potentials midway between those of the film's equilibria with its two neighbouring solids. In rev-vdW-DF2's tests of this slab with Cl, CO and an adatom, a finer k-mesh than the energies' moved an energy of adsorption by up to 0.02 eV (2.5%), a wider cell (where the site was the same) by 0.009 eV (1.1%), and more held layers by 0.01 eV (1.2%), where the percentages are of those energies' mean size.", "method": "Plane-wave PAW DFT. rev-vdW-DF2 made the structures and vibrations, from starts that learned potentials proposed, and r²SCAN+rVV10, optB88-vdW and RPBE are single points on those structures. optB88-vdW is close kin to rev-vdW-DF2, so their agreement shows little, and RPBE has no dispersion, so it binds large fragments too weakly. A star marks what is adsorbed. Each fragment is alone in its cell on a clean face, where a film that grows is crowded and rough. Energies are electronic, with no zero-point energy unless they say so. The slab is Ni36Si72, with its lowest 54 atoms held, in a cell of 1.15 nm² by 27.5 Å, with a dipole correction. Its k-mesh is 2×2 shifted for structures and 3×3 shifted for energies, which are extrapolated from a Gaussian smearing of 0.2 eV. Each energy had a search for lower electronic states. rev-vdW-DF2's also tested for a magnet, and the other methods have spin only where it found one. Free molecules and solids were relaxed in rev-vdW-DF2 too, in cells and meshes of their own, and each method has one cutoff for them and the slab. Atoms count as bonded within 1.22 times the sum of their covalent radii plus 0.1 Å, and hollows of different stacking aren't told apart. Wavenumbers are with the slab held still, so by the reduced mass the stretch of a bond to one of its atoms is too low, by up to about half where that atom is much the lighter.", "search": "The learned potential PET-MAD relaxed 112 starts, which were made by docking it at random sites. It then tried 96 changes to the lowest. Another learned potential relaxed 144 more starts. DFT relaxed 5 of the proposed structures.", "known_errors": ["Against 9 binding energies of H, O and small molecules on Ru, Rh and Ir, derived from measurements, the mean absolute error was 0.33 eV (29% of the mean size) in rev-vdW-DF2, 0.49 (43%) in r²SCAN+rVV10, 0.33 (29%) in optB88-vdW and 0.29 (25%) in RPBE. In rev-vdW-DF2, all of them were too strong. RPBE's error is mostly that of NH₃ and two alkanes, which it binds too weakly or not at all. In rev-vdW-DF2, 7 differences between them of over 0.2 eV (0.61 on average) were 25% off, and 100% had the right sign. So rev-vdW-DF2 missed our pass mark (0.2 eV and 25%, with differences under 50% off and 85% right in sign). Trends between faces are barely tested. No measured case had a halogen, a precursor or a large ligand, or was on Mo or a compound.", "A random 75 early fragments were searched again, about three times as hard and from another seed. In rev-vdW-DF2 that found a state over 0.1 eV lower (3% of a mean formation energy) in 6 of them, by at most 0.8 eV. The larger ones among them had had about 50 to 65 starts on PET-MAD, where later ones have 112."], "first_starts_that_became_something_else_on_PET-MAD": {"cyclo[C(NCH2)CH2N]*": 7, "CH2CN* + CH2N*": 3, "cyclo[C(CH2)N(CH2)N]*": 2, "CH2NCNCH2*": 1}, "formation_energy_eV": {"reaction": "3 CH4(g) + 2 NH3(g) → CH2NC(CH2)N* + 7 H2(g)", "rev-vdW-DF2": 4.08, "r²SCAN+rVV10": 4.53, "optB88-vdW": 3.93, "RPBE": 5.67, "range": "1.74 eV, 38% of their mean size (0.60 eV without RPBE)", "signs": "agree"}, "in_rev-vdW-DF2": {"bonded": "C to 1 Si (×2); N to 1 Ni and 1 Si", "bonds_to_the_slab_Å": {"C1–Si(s)": [1.96], "C6–Si(s)": [1.94], "N9–Si(s)": [1.7], "N9–Ni(s)": [2.1]}, "own_bonds_Å": {"C1–H2": 1.11, "C1–H3": 1.1, "C1–N4": 1.42, "N4–C5": 1.31, "C5–C6": 1.5, "C6–H7": 1.1, "C6–H8": 1.1, "C5–N9": 1.38}, "bader_charge_e": -2.28, "bader_charges_e": {"C1": -0.21, "H2": 0.04, "H3": 0.03, "N4": -1.05, "C5": 1.0, "C6": -0.59, "H7": 0.03, "H8": 0.06, "N9": -1.58}, "work_function_eV": {"clean": 4.74, "with_it": 4.85}, "d_band_centre_of_the_bonded_atoms_when_clean_eV": -2.67, "largest_move_of_a_slab_atom_Å": 0.18, "poses_and_their_eV_above_it_on_the_structures_mesh": [["C to 1 Si (×2); N to 1 Ni and 1 Si", 0.0], ["C to 1 Si (×2); N to 1 Ni and 2 Si", 0.15], ["C to 1 Si (×3); N to 1 Si; N to 1 Ni and 2 Si", 0.15], ["C to 1 Si (×2); N to 1 Ni and 1 Si", 0.22]], "structure_Å": "C1 0.00 0.00 1.98; H2 0.47 0.97 2.21; H3 0.60 -0.82 2.40; N4 -1.37 -0.12 2.35; C5 -2.16 0.81 1.88; C6 -3.63 0.52 1.87; H7 -4.26 1.40 2.02; H8 -3.89 -0.29 2.56; N9 -1.68 1.86 1.13; Si(s) 0.11 -0.08 0.02; Si(s) -3.87 -0.03 0.02; Ni(s) -1.82 1.02 -0.79; Si(s) -1.88 3.25 0.17"}, "run_times": ["a search for a fragment's poses with the learned potential PET-MAD (117 atoms): 825 s on 16 vCPUs (AMD EPYC).", "relaxations with a learned potential, and not DFT (117 atoms): 21 s on one shared H100.", "rev-vdW-DF2 relaxation of a slab, 6 runs (108 to 117 atoms): 33 to 310 s each on 16 vCPUs (AMD EPYC, Intel Xeon).", "rev-vdW-DF2 single point on a slab, with a search for lower electronic states, 3 runs (108 to 117 atoms): 26 to 317 s each on 16 vCPUs (AMD EPYC).", "r²SCAN+rVV10 single point on a slab, with a search for lower electronic states, 2 runs (108 to 117 atoms): 128 to 226 s each on 16 vCPUs (AMD EPYC).", "optB88-vdW single point on a slab, with a search for lower electronic states, 2 runs (108 to 117 atoms): 47 to 94 s each on 16 vCPUs (AMD EPYC, Intel Xeon).", "RPBE single point on a slab, with a search for lower electronic states, 2 runs (108 to 117 atoms): 45 to 65 s each on 16 vCPUs (AMD EPYC, Intel Xeon).", "rev-vdW-DF2 force constants of an adsorbate by finite differences in the DFT code, 2 runs (117 atoms): 577 to 669 s each on 16 vCPUs (Intel Xeon)."]}